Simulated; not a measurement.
{"formula": "LaCuOTe", "space_group": "P4/nmm", "property": "electric field gradients and quadrupole couplings", "method": {"name": "r²SCAN", "program": "dft", "known_error": "In our tests on 74 crystals, 83 quadrupole couplings of various elements lay typically 10% from the measured ones, and within 25% four times in five, though small ones can be far off."}, "notes": ["The gradients are for atoms at rest. Vzz is the tensor's principal value of largest size. A coupling is the size of eQVzz/h, for the isotope's tabulated quadrupole moment Q (Stone, IAEA, INDC(NDS)-0833, 2021).", "Spin–orbit coupling is left out, which can move the gradients at and beside Te. In our tests it moved some heavy elements' by next to nothing, and Bi's in Bi₂Se₃ by over half.", "The remaining notes are on the crystal's structure and ground state.", "r²SCAN puts Cu's and Ag's filled d levels too high, so such a compound's gap is typically 0.6 to 1.1 eV too narrow, and can close.", "With spin–orbit coupling a gap in r²SCAN is usually too narrow, so it needn't be nearer the real one than the gap without."], "values": {"sites": {"La": {"Vzz_1e21_V_per_m2": 10.5, "asymmetry": 0.0, "isotope": "139La", "quadrupole_coupling_size_MHz": 52.5, "highest_NQR_line_MHz": 11.2}, "Cu": {"Vzz_1e21_V_per_m2": -0.5, "asymmetry": 0.0, "Vzz_axis": "along c", "isotope": "63Cu", "quadrupole_coupling_size_MHz": 2.67, "highest_NQR_line_MHz": 1.34}, "O": {"Vzz_1e21_V_per_m2": 0.31, "asymmetry": 0.0, "isotope": "17O", "quadrupole_coupling_size_MHz": 0.189, "highest_NQR_line_MHz": 0.057}, "Te": {"Vzz_1e21_V_per_m2": 3.24, "asymmetry": 0.0}}}, "structure": {"origin_choice": 2, "cell": {"a": 4.178, "c": 9.378}, "sites": [["La", "2c", 0.25, 0.25, 0.3737], ["Cu", "2a", 0.75, 0.25, 0], ["O", "2b", 0.75, 0.25, 0.5], ["Te", "2c", 0.25, 0.25, 0.8266]], "relaxed_in": "r²SCAN", "starting_structure": "a calculated one from the Materials Project"}, "ground_state": {"method": "r²SCAN", "program": "dft", "energy_above_hull_meV_per_atom": 9, "magnetic_order": "none"}, "notes_on_the_results": {"notes": ["By Löwdin's projections, Cu's d orbitals hold 9.86 electrons, and dxy + dx²−y² − (dxz + dyz)/2 − dz² is 0.00, with z along the axis of Vzz. These counts move charge from anions to cations, so they compare only between sites with like neighbours, and to about 0.03 electron. A positive imbalance makes Vzz more positive, but uneven p orbitals, which aren't counted, often outweigh it."]}, "run_times": {"this_property": ["r²SCAN single point with electric field gradients (8 atoms, 256 k-points): 11 s on 4 vCPUs (AMD EPYC).", "r²SCAN single point (8 atoms, 256 k-points): 11 s on 4 vCPUs (AMD EPYC).", "Together these used 88 vCPU-seconds."]}}